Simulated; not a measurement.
{"formula": "MgS", "space_group": "Fm-3m", "property": "an insulator's onset of absorption, refractive index and limiting solar efficiency", "method": {"name": "an absorption spectrum, starting from the crystal as relaxed in r²SCAN", "program": "dft", "settings": {"gap": "own", "wavelength": 589, "thickness": 500}, "run_in": "r²SCAN", "by_quantity": ["optical gap: r²SCAN with independent particles and r²SCAN's gap, where absorption reaches 1 per μm; by direct transitions alone, 1.21 eV above the indirect gap", "birefringence: r²SCAN with independent particles and r²SCAN's gap, at 589 nm; in size", "birefringence: r²SCAN with independent particles and r²SCAN's gap, at long wavelengths; in size", "electronic permittivity: r²SCAN with independent particles and r²SCAN's gap", "refractive index: r²SCAN with independent particles and r²SCAN's gap, at 589 nm", "refractive index: r²SCAN with independent particles and r²SCAN's gap, at long wavelengths"], "in_general": "Direct transitions are summed as independent particles, usually on r²SCAN's bands, and all are moved by one shift, to the chosen method's least direct gap. Excitons, local fields, phonons and spin–orbit coupling are left out. Abbe numbers are typically a quarter too high, and absorption near the edge is often only half the measured. The DFT code gives the shifted dielectric function and the gap's transitions, from few k-points, since it interpolates by k·p theory. Our own scripts work out the absorption, indices, Kane energy and a film's limiting efficiency under NREL's ASTM G173 spectrum."}, "values": {"photon_energy_at_which_absorption_reaches_1_per_μm_in_eV": "4.67 (by direct transitions alone, 1.21 eV above the indirect gap)", "height_of_the_onset_of_absorption_above_the_band_gap_in_eV": 1.21, "Kane_energy_of_the_transition_across_the_least_direct_gap_in_eV": 15.58, "spread_of_the_onset_of_absorption_between_polarisations_in_eV": 0, "absorption_coefficient_at_589_nm_in_per_μm": 0, "limiting_solar_efficiency_of_a_film_500_nm_thick_in_%": 0, "refractive_index_at_589_nm": 2.35, "refractive_index_at_589_nm_if_that_lies_below_the_direct_gap": 2.35, "long-wave_refractive_index_by_independent_particles": 2.27, "electronic_permittivity_by_independent_particles": 5.15, "birefringence_at_589_nm": 0, "birefringence_at_589_nm_if_that_lies_below_the_direct_gap": 0, "long-wave_birefringence_by_independent_particles": 0, "Abbe_number": 22.6}, "structure": {"cell": {"a": 5.204}, "sites": [["Mg", "4a", 0, 0, 0], ["S", "4b", 0.5, 0.5, 0.5]], "relaxed_in": "r²SCAN", "starting_structure": "a measured one from the Crystallography Open Database"}, "notes_on_the_results": {"notes": ["Optical spectrum by independent particles, in the DFT code with r²SCAN, without excitons, local fields, phonons or spin–orbit coupling. The least direct gap is the same as in r²SCAN, 4.64 eV. The band gap in r²SCAN is 3.46 eV, and without phonons nothing is absorbed between the two.", "The transition across r²SCAN's least direct gap, at Γ, is allowed: its Kane energy 2|p|²/m is 15.58 eV, as a mean over polarisations. That is summed over the 3 transitions within about 0.03 eV of the lowest.", "Averaged over polarisations, absorption reaches 1 per μm (10⁴ cm⁻¹) at 4.67 eV, which is 1.21 eV above the band gap of 3.46 eV, and 10 per μm at 5.24 eV. At 589 nm (2.10 eV) there is none.", "Up to 12 eV, the mean ε₂ has peaks of 18 at 6.8 eV and 10 at 8.2 eV.", "With the ions held, the mean permittivity is 5.15 in the static limit, for a long-wave index of 2.27. At 589 nm the refractive index is 2.35. The index rises by 0.0596 from 656 to 486 nm, for an Abbe number of 22.6.", "So wide a gap takes little sunlight: a film 500 nm thick would have a limiting efficiency of 0.0%."]}, "run_times": {"this_calculation": ["r²SCAN single point with independent-particle optics, 2 runs (2 atoms, 432 k-points): 2 s (1 k-point for the optics, 6 empty bands) and 3 s (8 empty bands) on 4 vCPUs."]}}